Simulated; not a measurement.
{"step": "HCO* → CH* + O*", "face": "Al₃Sc(111)", "about": "Part of a network of reactions for the thermal atomic layer deposition of Al3Sc on itself. The slab was cut from the crystal at rev-vdW-DF2's lattice (a = 4.094 Å), and is 7.3 Å thick, with its lowest 50% of atoms held and Al and Sc outermost. In rev-vdW-DF2 it had the lowest surface energy of 9 endings of 5 low-index faces that aren't polar, each in its smallest cell, at chemical potentials midway between those of the film's equilibria with its two neighbouring solids. In rev-vdW-DF2's tests of this slab with Cl, CO and an adatom, a finer k-mesh than the energies' moved an energy of adsorption by up to 0.03 eV (2.3%), a wider cell (where the site was the same) by 0.04 eV (2.8%), and more held layers by 0.11 eV (7.6%), where the percentages are of those energies' mean size.", "method": "Plane-wave PAW DFT in our DFT code. rev-vdW-DF2 made the structures and vibrations, from starts that learned potentials proposed, and r²SCAN+rVV10, optB88-vdW and RPBE are single points on those structures. optB88-vdW is close kin to rev-vdW-DF2, so their agreement shows little, and RPBE has no dispersion, so it binds large fragments too weakly. A star marks what is adsorbed. Each fragment is alone in its cell on a clean face, where a film that grows is crowded and rough. Energies are electronic, with no zero-point energy unless they say so. The slab is Al48Sc16, with its lowest 32 atoms held, in a cell of 1.16 nm² by 22.5 Å, with a dipole correction. Its k-mesh is 2×2 shifted for structures and 3×3 shifted for energies, which are extrapolated from a Gaussian smearing of 0.2 eV. Each energy had a search for lower electronic states. rev-vdW-DF2's also tested for a magnet, and the other methods have spin only where it found one. Wavenumbers are with the slab held still, so by the reduced mass the stretch of a bond to one of its atoms is too low, by up to about half where that atom is much the lighter. Reactants and products are each at their lowest found, and apart, from runs that aren't among those timed here. Atoms count as bonded within 1.22 times the sum of their covalent radii plus 0.1 Å, and hollows of different stacking aren't told apart.", "search": "The learned potential PET-MAD began 18 scans and 40 guesses with the bonds half made, and refined the lowest, which it also tried at 24 other places. Another learned potential climbed from 32 copies of the lowest tops. DFT tried 3 of the lowest paths, and a lower one may exist. Moves between sites and conformers are taken to be faster than the step. One calculator jumped between all these structures, which is the likely cause of any warning on its trajectory's energy.", "known_errors": ["Against 15 barriers of small molecules on Ru, Rh, Ir and NiAl, derived from measurements (three are those of functionals that match molecular beams, one of them RPBE), the mean absolute error was 0.41 eV (46% of the mean size) in rev-vdW-DF2, 0.50 (55%) in r²SCAN+rVV10, 0.35 (39%) in optB88-vdW and 0.16 (18%) in RPBE. On average rev-vdW-DF2 put the 7 from the gas 0.56 eV (77%) too low, the 5 splittings on the surface 0.29 eV (31%) too low and the 3 recombinations 0.28 eV (22%) too high. In rev-vdW-DF2, 29 differences between them of over 0.2 eV (0.87 on average) were 58% off, and 86% had the right sign. So rev-vdW-DF2 missed our pass mark (0.2 eV and 25%, with differences under 50% off and 85% right in sign). RPBE met it. Trends between faces are barely tested. No measured case had a halogen, a precursor or a large ligand, or was on Mo or a silicide.", "A random 162 steps were searched again on PET-MAD alone, about three times as hard and from another seed. In rev-vdW-DF2 its top was over 0.1 eV lower (about 14% of a typical barrier) in 24, and that much higher in 11. Only 10 of the lower ones were converged saddles that lead to the products, and those were at most 0.5 eV lower.", "As a test of the program alone, VASP made r²SCAN+rVV10 single points on the same structures for 1099 steps of smaller fragments without spin. Its barriers differed from our DFT code's by a mean 0.004 eV (0.6% of their mean size), and by at most 0.03."], "outcome": "The top is a saddle that was converged on DFT's forces, with a negative curvature along its mode. DFT relaxations from its two sides gave the structures before and after it. Those could stop at 0.05 eV/Å, so either may be a shelf and no true minimum.", "top_above_the_reactants_eV": {"rev-vdW-DF2": 0.23, "r²SCAN+rVV10": 0.17, "optB88-vdW": 0.17, "RPBE": 0.29, "range": "0.12 eV, 56% of their mean size (0.06 eV without RPBE)"}, "reaction_energy_eV": {"rev-vdW-DF2": -1.85, "r²SCAN+rVV10": -2.09, "optB88-vdW": -1.98, "RPBE": -1.71, "range": "0.38 eV, 20% of their mean size (0.24 eV without RPBE)", "signs": "agree"}, "rates": {"about": "By transition-state theory, at kT/h over the highest in free energy of the top and the two sides, with no tunnelling, diffusion or count of equivalent paths. Where two fragments meet, a constant is per site, and is to be multiplied by both coverages. The adsorbate's atoms vibrate harmonically on a rigid slab, with imaginary modes and those under 50 cm⁻¹ raised to that, which understates the entropy of what is loosely bound.", "°C": [200, 300, 400], "forward": {"rev-vdW-DF2_zero_point_change_to_the_top_eV": -0.06, "rev-vdW-DF2_prefactor_over_the_top_at_300_°C_per_s": "8.5e+12", "log10_rate_constant_per_s": {"rev-vdW-DF2": [11.0, 11.4, 11.7], "r²SCAN+rVV10": [11.7, 12.0, 12.2], "optB88-vdW": [11.7, 12.0, 12.2], "RPBE": [10.4, 10.9, 11.3], "range": [1.3, 1.1, 0.9], "range_without_RPBE": [0.7, 0.6, 0.5]}}, "backward": {"rev-vdW-DF2_zero_point_change_to_the_top_eV": -0.01, "rev-vdW-DF2_prefactor_over_the_top_at_300_°C_per_s": "9.5e+12", "log10_rate_constant_per_s": {"rev-vdW-DF2": [-9.2, -5.3, -2.5], "r²SCAN+rVV10": [-11.0, -6.8, -3.8], "optB88-vdW": [-9.9, -5.9, -3.0], "RPBE": [-8.3, -4.5, -1.9], "range": [2.7, 2.3, 1.9], "range_without_RPBE": [1.8, 1.5, 1.3]}}}, "in_rev-vdW-DF2": {"apart": {"HCO*": "C to 1 Al and 1 Sc; O to 1 Al and 1 Sc", "CH*": "C to 3 Al and 1 Sc", "O*": "O to 2 Al and 1 Sc"}, "along_the_path": {"before": {"eV_against_the_top_on_the_structures_mesh": 0.0, "parting_C1–O3_Å": 1.63, "bonded": "C to 2 Al and 1 Sc; O to 2 Al and 1 Sc"}, "top": {"eV_against_the_top_on_the_structures_mesh": 0.0, "parting_C1–O3_Å": 1.72, "bonded": "C to 2 Al and 1 Sc; O to 2 Al and 1 Sc"}, "after": {"eV_against_the_top_on_the_structures_mesh": -1.77, "parting_C1–O3_Å": 2.96, "bonded": "C to 2 Al and 1 Sc; O to 2 Al and 1 Sc"}}, "at_the_top": {"bonds_to_the_slab_Å": {"C1–Al(s)": [2.02, 2.06], "C1–Sc(s)": [2.44], "O3–Al(s)": [1.89, 1.93], "O3–Sc(s)": [2.33]}, "own_bonds_Å": {"C1–H2": 1.1, "C1–O3": 1.72}, "bader_charge_e": -2.47, "bader_charges_e": {"C1": -1.11, "H2": 0.06, "O3": -1.41}, "work_function_eV": {"clean": 4.43, "with_it": 4.25}, "d_band_centre_of_the_bonded_atoms_when_clean_eV": 1.95, "largest_move_of_a_slab_atom_Å": 0.42, "wavenumbers_cm-1": "244i 228 301 405 419 468 687 1028 2990", "structure_Å": "C1 0.00 0.00 1.01; H2 0.03 -0.06 2.11; O3 -1.70 -0.04 0.76; Sc(s) 1.90 -1.06 -0.10; Al(s) -0.82 -1.50 -0.15; Al(s) 0.71 1.60 0.00; Sc(s) -3.61 -1.07 -0.09; Al(s) -2.28 1.56 -0.04"}}, "run_times": ["a search for a fragment's poses with the learned potential PET-MAD (67 atoms): 100 s on 16 vCPUs (Intel Xeon).", "a search for a step's saddles with the learned potential PET-MAD (67 atoms): 1,004 s on 16 vCPUs (Intel Xeon).", "rev-vdW-DF2 search for a saddle and its ends in our DFT code, with the learned potential PET-MAD choosing the steps, 2 runs (67 atoms): 194 to 309 s each on 16 vCPUs (AMD EPYC, Intel Xeon).", "rev-vdW-DF2 relaxation of a slab in our DFT code (64 atoms): 17 s on 16 vCPUs (AMD EPYC).", "rev-vdW-DF2 single point on a slab in our DFT code, with a search for lower electronic states, 3 runs (64 to 67 atoms): 12 to 150 s each on 16 vCPUs (AMD EPYC).", "r²SCAN+rVV10 single point on a slab in our DFT code, with a search for lower electronic states, 2 runs (64 to 67 atoms): 67 to 69 s each on 16 vCPUs (AMD EPYC).", "optB88-vdW single point on a slab in our DFT code, with a search for lower electronic states, 2 runs (64 to 67 atoms): 20 to 29 s each on 16 vCPUs (AMD EPYC).", "RPBE single point on a slab in our DFT code, with a search for lower electronic states, 2 runs (64 to 67 atoms): 25 to 53 s each on 16 vCPUs (AMD EPYC, Intel Xeon).", "searches for saddles and their ends with a learned potential, and not DFT (67 atoms): 10 s on one shared H100.", "rev-vdW-DF2 force constants of an adsorbate by finite differences in our DFT code (67 atoms): 128 s on 16 vCPUs (AMD EPYC)."]}